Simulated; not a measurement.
{"formula": "DyOI", "space_group": "P4/nmm", "property": "band gap", "method": {"name": "HSE06, without phonons or spin–orbit coupling, but for the values that name the coupling", "program": "our DFT code", "known_error": "In our tests on crystals other than halides to which it gave 4 to 6 eV, HSE06 missed 14 measured band gaps by 0.4 eV on average, nearly always too narrow, and 28 edges of absorption by as much, either way."}, "notes": ["HSE06's band edges were sought on its k-mesh, at points where the ground state's bands lie at or near their edges, and where its own levels pointed to a narrower gap. So a place that symmetry doesn't fix is usually taken from those bands, and is only rough.", "Real 4f levels can lie within the gap, and absorb light below it.", "Coordinates of k are in the reciprocal axes of the conventional cell.", "The remaining notes are on the crystal's structure and ground state.", "Dy is calculated as trivalent, with its 4f electrons held in the core, so their moment and levels are left out. Its PAW file is pslibrary's, regenerated with an added f projector that was set by agreement with VASP.", "The ground state's values with spin–orbit coupling are our DFT code's without it, plus the changes that VASP finds in r²SCAN, since our DFT code can't add it with our PAW files that hold 4f electrons in the core."], "caution": "The crystal's structure or ground state is in some doubt; see the notes after the results.", "structure": {"origin_choice": 2, "cell": {"a": 3.908, "c": 9.182}, "sites": [["Dy", "2c", 0.25, 0.25, 0.1186], ["O", "2a", 0.75, 0.25, 0], ["I", "2c", 0.25, 0.25, 0.6764]], "relaxed_in": "r²SCAN+rVV10", "starting_structure": "a calculated one, made by putting other elements into a structure from the Materials Project or the Crystallography Open Database and relaxing it with the learned potential PET-OMat"}, "values": {"band_gap_eV": 4.45, "gap_type": "indirect", "valence_top_at": "near k = (0.33, 0, 0)", "conduction_bottom_at": "near k = (0.42, 0.42, 0)", "least_direct_gap_eV": 4.66, "least_direct_gap_at": "Γ", "band_gap_with_spin_orbit_eV": 4.14, "least_direct_gap_with_spin_orbit_eV": 4.31}, "ground_state": {"method": "r²SCAN+rVV10", "program": "our DFT code", "energy_above_hull_meV_per_atom": 0, "band_gap_eV": 3.87, "band_gap_with_spin_orbit_eV": 3.55, "magnetic_order_without_4f_moments": "none"}, "notes_on_the_results": {"notes": ["The gap with spin–orbit coupling is HSE06's, less the 0.31 eV that the coupling takes from the gap in VASP's r²SCAN on this structure. That is only an estimate, and may be too wide, since VASP's band edges weren't searched for. The least direct gap with it is estimated in the same way. The coupling can't be added in our DFT code, since our PAW files with 4f electrons in the core are only scalar-relativistic.", "The remaining notes are on the crystal's structure and ground state.", "The ground state's band edges weren't searched for again with spin–orbit coupling, so its gap with that may be too wide."]}, "run_times": {"this_property": ["Our DFT code, HSE06 single point with band energies (6 atoms, 36 k-points, bands at 4 k-points): 32 s on 16 vCPUs (Intel Xeon)."]}}